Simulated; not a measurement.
{"formula": "BaPtZnIn2", "space_group": "P4/nmm", "property": "relaxed structure and formation energy", "method": {"name": "r²SCAN", "program": "our DFT code", "known_error": "On alloys and other crystals with few anions or none in our tests, it missed measured formation enthalpies by 0.05 eV per atom and volumes by 1.5% on average. Its competing phases and elements may have used any of our builds. Put on one zero, their energies agreed within 0.13 meV per atom in nine of ten, but about one magnetic run in fifty ended in another state."}, "notes": ["A learned potential took the relaxation's first steps, and DFT finished it. No distortion of lower symmetry was looked for, except any that an order of spins or orbitals brings, so the crystal may be unstable against one.", "The values with spin–orbit coupling rest on a further run, with no atom moved. All the others leave it out. In our tests on six compounds, our DFT code and VASP differed by 0.01 eV per atom on average in the coupling's effect on the formation energy.", "The hull is built from a list of measured and predicted phases of these elements, in the same method. Most of those were relaxed by a learned potential and then loosely by DFT, which in a few left the potential's cell as it was.", "In our tests the cohesive energies of 22 transition metals missed by 0.4 eV per atom on average, and a compound carries its elements' errors in proportion.", "The states at the Fermi level are averaged over about 0.1 eV.", "A label such as In1 counts that element's sites, in the structure's order.", "The formation energy is relative to bcc Ba, fcc Pt, hcp Zn and tetragonal In.", "Our list of phases has no other structure of this formula, so none was compared."], "values": {"formation_energy_eV_per_atom": -0.609, "energy_above_hull_meV_per_atom": 55, "cohesive_energy_eV_per_atom": 3.41, "band_gap_eV": 0.0, "states_at_fermi_level_per_eV_per_atom": 0.6, "unenhanced_sommerfeld_coefficient_mJ_per_K2_per_mol_of_atoms": 1.41, "density_g_per_cm3": 8.32, "volume_Å3_per_atom": 25.06, "magnetic_order": "none", "formation_energy_with_spin_orbit_eV_per_atom": -0.596, "band_gap_with_spin_orbit_eV": 0.0, "states_at_fermi_level_with_spin_orbit_per_eV_per_atom": 0.58, "dimensions_of_bonding": 3, "is_polar": false, "nearest_neighbours_Å": {"Pt–In": 2.72, "Zn–In": 2.79, "Ba–In": 3.59}, "neighbours": {"Ba": "8 In (4 at 3.59 and 4 at 3.68 Å), 4 Pt at 3.64 Å and 4 Zn at 3.64 Å", "Pt": "5 In (1 at 2.72 and 4 at 2.75 Å) and 4 Ba at 3.64 Å", "Zn": "4 In at 2.79 Å, 4 Zn at 3.35 Å and 4 Ba at 3.64 Å", "In1": "4 Pt at 2.75 Å, 4 In at 3.35 Å and 4 Ba at 3.68 Å [distorted cuboctahedron]", "In2": "1 Pt at 2.72 Å, 4 Zn at 2.79 Å and 4 Ba at 3.59 Å"}, "lowest_mixture_of_other_formulas": [{"formula": "BaPtIn2", "space_group": "Cmcm", "share_of_atoms": 0.533, "formation_energy_eV_per_atom": -0.779, "structure_is_from": "the Materials Project"}, {"formula": "PtZn3", "space_group": "I4/mmm", "share_of_atoms": 0.267, "formation_energy_eV_per_atom": -0.441, "structure_is_from": "the Materials Project"}, {"formula": "BaIn2", "space_group": "Imma", "share_of_atoms": 0.2, "formation_energy_eV_per_atom": -0.655, "structure_is_from": "the Materials Project"}], "energy_above_that_mixture_meV_per_atom": 55}, "structure": {"origin_choice": 2, "cell": {"a": 4.736, "c": 11.169}, "sites": [["Ba", "2c", 0.25, 0.25, 0.2478], ["Pt", "2c", 0.25, 0.25, 0.6249], ["Zn", "2a", 0.75, 0.25, 0], ["In", "2b", 0.75, 0.25, 0.5], ["In", "2c", 0.25, 0.25, 0.8682]], "relaxed_in": "r²SCAN", "before_relaxation": {"source": "a calculated one from the Open Quantum Materials Database", "space_group": "P4/nmm", "origin_choice": 2, "cell": {"a": 4.775, "c": 11.333}, "sites": [["Ba", "2c", 0.25, 0.25, 0.2496], ["Pt", "2c", 0.25, 0.25, 0.6253], ["Zn", "2a", 0.75, 0.25, 0], ["In", "2b", 0.75, 0.25, 0.5], ["In", "2c", 0.25, 0.25, 0.8673]]}}, "notes_on_the_results": {"notes": ["No lower state came from starting with parallel spins."]}, "run_times": {"relaxation_and_ground_state": ["The learned potential PET-MAD, first guess at the structure, which DFT may not use (10 atoms): 14 s on 4 vCPUs (AMD EPYC).", "Our DFT code, r²SCAN single point, 5 runs (10 atoms): from 11 s (128 k-points, light settings) to 19 s (384 k-points) on 4 vCPUs (AMD EPYC), summing to 76 s.", "Our DFT code, r²SCAN relaxation (10 atoms, 144 k-points, 6 steps): 37 s on 4 vCPUs (Intel Xeon).", "Our DFT code, r²SCAN relaxation (10 atoms, 384 k-points, 6 steps): 11 s on 16 vCPUs (Intel Xeon).", "Our DFT code, r²SCAN single point with band energies (10 atoms, 196 k-points, bands at 101 k-points): 13 s on 16 vCPUs (AMD EPYC).", "Our DFT code, r²SCAN single point with density of states (10 atoms, 72 k-points, 576-point k-mesh for the density of states): 21 s on 4 vCPUs (AMD EPYC).", "Our DFT code, r²SCAN+SOC single point with density of states (10 atoms, 72 k-points, 576-point k-mesh for the density of states): 20 s on 16 vCPUs (AMD EPYC).", "Together these used 22 vCPU-minutes."]}}